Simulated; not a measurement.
{"formula": "Sr3(BO3)P", "space_group": "P6_3/mmc", "property": "point defect", "of": {"defect": "N on O's site"}, "method": {"name": "HSE06 supercell at one k-point, with the atoms held where r²SCAN left them after a search in PBEsol, and corrected for its size", "program": "VASP 6.6.1, with our DFT code for the band gap and the permittivities, and pydefect 0.10.1 for the correction", "known_error": "Only two deep acceptors' levels were checked, which were 0.06 and 0.13 eV deeper than measured; it binds localised holes less deeply than our study in r²SCAN, by up to 2 eV in the widest gaps."}, "notes": ["Charges from +1 to −1 were calculated, in a supercell of 64 atoms whose images lie 10.5 Å apart. There, at one mean-value k-point, away from Γ, VASP relaxed eight defect structures with PBEsol, and then, with r²SCAN, the best at each charge that the defect held. A relaxation stops, often at its first step in the second functional, once it is predicted to gain under 4 meV more in the first or 8 meV in the second, and that gain is counted. One that runs out of steps may have up to 50 meV left. The size correction (after Kumagai and Oba) uses a static permittivity of 10.5 to 12.6 by axis.", "Only the nearest neighbours are listed, so longer bonds may be left out.", "The remaining notes are on the crystal's structure and ground state.", "The gap in r²SCAN is typically 20 to 30% too narrow, by our tests."], "caution": "Some of these results are doubtful; see the notes after them.", "values": {"host_band_gap_eV": 2.91, "stable_charges": [0, -1], "further_charges_may_be_stable": true, "transition_levels": [{"charges": "0/-1", "above_valence_band_eV": null, "below_conduction_band_eV": null}]}, "structure": {"cell": {"a": 5.262, "c": 12.742}, "sites": [["Sr", "2b", 0, 0, 0.25], ["Sr", "4f", "1/3", "2/3", 0.6009], ["B", "2c", "1/3", "2/3", 0.25], ["P", "2a", 0, 0, 0], ["O", "6h", 0.4845, 0.969, 0.25]], "relaxed_in": "r²SCAN", "starting_structure": "a measured one from the Crystallography Open Database"}, "ground_state": {"method": "r²SCAN", "program": "our DFT code", "energy_above_hull_meV_per_atom": 0, "magnetic_order": "none"}, "notes_on_the_results": {"notes": ["VASP then ran HSE06 on three of the defect's structures and on the perfect cell, with the atoms held. Those are the states that were stable in r²SCAN or might become so, and the hybrid hasn't tested any other charge. The valence-band top is the perfect cell's highest level, moved by r²SCAN's step from its k-point to the true top, and the gap of 2.9 eV is HSE06's by our DFT code.", "As the Fermi level rises through the gap, the defect's charge goes from 0 to −1. (0/−1) isn't settled: at a charge of 0, the study in r²SCAN, with self-interaction taken out, traps its hole, and the hybrid binds it less than that study does, and by under 0.6 eV if at all, on a structure from that study. It isn't known whether the defect can turn positive.", "Counting from the valence-band top, the study from r²SCAN's energies, in the same gap, has (0/−1) at 1.07 eV. That study's energy at a charge of 0 isn't plain r²SCAN's, whose self-interaction tends to spread a carrier. The trapped hole's energy is taken from its orbital, as calculated in the same structure without that carrier.", "At a charge of −1, it has 1 B at 1.40 Å, where O had 1 B at 1.38 Å.", "With self-interaction taken out, the study in r²SCAN traps a hole 1.07 eV from the valence-band top, at a charge of 0. Methods can differ by half an eV or more on such a carrier, even on one structure.", "These further numbers aren't settled. A state at a charge of 0 isn't counted, since a carrier is bound less than in r²SCAN with its self-interaction taken out. If it is counted, then by HSE06's own states, at 0 and −1, (0/−1) lies 0.58 eV above the valence-band top.", "No starting structure put a second hole into the first one's distortion, so a state with two may lie lower than any here, which would deepen its level or add one.", "HSE06 often makes so wide a gap too narrow, by a few tenths of an eV or, in the widest, by over 2 eV, so levels may lie further from one edge or both than is given, and one just inside the true gap may be missed."]}, "run_times": {"this_property": ["Our DFT code, r²SCAN single point (16 atoms, 50 k-points): 11 s on 4 vCPUs (AMD EPYC).", "Our DFT code, HSE06 single point with band energies (16 atoms, 50 k-points, bands at 2 k-points): 55 s on 16 vCPUs (AMD EPYC).", "Our DFT code, r²SCAN single point with band energies (16 atoms, 108 k-points, bands at 4 k-points): 12 s on 4 vCPUs (AMD EPYC).", "Our DFT code, r²SCAN DFPT Γ-point phonons, permittivity and Born charges with their ground state (16 atoms, 75 k-points, further k-points of its own for the field's response): 39 s on 16 vCPUs (AMD EPYC).", "pydefect, finite-size charge corrections, 16 runs: 2 to 4 s each on 4 vCPUs (AMD EPYC), summing to 37 s.", "Its runs, timed or not, include those on the perfect crystal, and the semilocal search for the defect's structures."]}}